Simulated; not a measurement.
{"fragment": "Ir(cyclo[CCHCHCHCH])(CO)2", "formula": "IrC7H4O2", "face": "Ir(111)", "about": "Part of a network of reactions for the thermal atomic layer deposition of Ir on itself. The slab was cut from the crystal at rev-vdW-DF2's lattice (a = 3.859 Å), and is 11.1 Å thick, with its lowest 67% of atoms held. In rev-vdW-DF2's tests of this slab with Cl, CO and an adatom, a finer k-mesh than the energies' moved an energy of adsorption by up to 0.02 eV (1.0%), a wider cell (where the site was the same) by 0.05 eV (2.3%), and more held layers by 0.06 eV (2.9%), where the percentages are of those energies' mean size.", "method": "Plane-wave PAW DFT. rev-vdW-DF2 made the structures and vibrations, from starts that learned potentials proposed, and r²SCAN+rVV10, optB88-vdW and RPBE are single points on those structures. optB88-vdW is close kin to rev-vdW-DF2, so their agreement shows little, and RPBE has no dispersion, so it binds large fragments too weakly. A star marks what is adsorbed. Each fragment is alone in its cell on a clean face, where a film that grows is crowded and rough. Energies are electronic, with no zero-point energy unless they say so. The slab is Ir150, with its lowest 100 atoms held, in a cell of 1.61 nm² by 30 Å, with a dipole correction. Its k-mesh is 2×2 shifted for structures and 3×3 shifted for energies, which are extrapolated from a Gaussian smearing of 0.2 eV. Each energy had a search for lower electronic states. rev-vdW-DF2's also tested for a magnet, and the other methods have spin only where it found one. Free molecules and solids were relaxed in rev-vdW-DF2 too, in cells and meshes of their own, and each method has one cutoff for them and the slab. Atoms count as bonded within 1.22 times the sum of their covalent radii plus 0.1 Å, and hollows of different stacking aren't told apart. Wavenumbers are with the slab held still, so by the reduced mass the stretch of a bond to one of its atoms is too low, by up to about half where that atom is much the lighter.", "search": "The learned potential PET-MAD relaxed 112 starts, which were made by docking it at random sites. It then tried 96 changes to the lowest. Another learned potential relaxed 144 more starts. DFT relaxed 4 of the proposed structures.", "known_errors": ["Against 9 binding energies of H, O and small molecules on Ru, Rh and Ir, derived from measurements, the mean absolute error was 0.33 eV (29% of the mean size) in rev-vdW-DF2, 0.49 (43%) in r²SCAN+rVV10, 0.33 (29%) in optB88-vdW and 0.29 (25%) in RPBE. In rev-vdW-DF2, all of them were too strong. RPBE's error is mostly that of NH₃ and two alkanes, which it binds too weakly or not at all. In rev-vdW-DF2, 7 differences between them of over 0.2 eV (0.61 on average) were 25% off, and 100% had the right sign. So rev-vdW-DF2 missed our pass mark (0.2 eV and 25%, with differences under 50% off and 85% right in sign). Trends between faces are barely tested. No measured case had a halogen, a precursor or a large ligand, or was on Mo or a compound.", "In all 26 whole reactions that were checked against tabulated enthalpies (of metal halides, carbonyls and RuO₄), all four methods put the way from the gaseous precursor to the film too far uphill, by a mean 1.6 to 1.9 eV a molecule (47% to 57% of the mean size). Their spread doesn't show this error, and how it's shared among the steps is unknown.", "A random 75 early fragments were searched again, about three times as hard and from another seed. In rev-vdW-DF2 that found a state over 0.1 eV lower (3% of a mean formation energy) in 6 of them, by at most 0.8 eV. The larger ones among them had had about 50 to 65 starts on PET-MAD, where later ones have 112."], "first_starts_that_became_something_else_on_PET-MAD": {"Ir(cyclo[CCHCHCHCH])(CO)* + CO*": 9, "Ir(CHCCHCHCHCO)(CO)*": 1, "Ir(cyclo[CCHCCHCH])(CO)2* + H*": 1}, "formation_energy_eV": {"reaction": "Ir(solid) + 7 CH4(g) + 2 H2O(g) → Ir(cyclo[CCHCHCHCH])(CO)2* + 14 H2(g)", "rev-vdW-DF2": 6.94, "r²SCAN+rVV10": 7.72, "optB88-vdW": 6.86, "RPBE": 9.4, "range": "2.54 eV, 33% of their mean size (0.86 eV without RPBE)", "signs": "agree"}, "in_rev-vdW-DF2": {"bonded": "Ir to 3 Ir; C to 1 Ir (×6)", "bonds_to_the_slab_Å": {"Ir1–Ir(s)": [2.56, 2.62, 2.8], "C2–Ir(s)": [2.31], "C3–Ir(s)": [2.18], "C5–Ir(s)": [2.17], "C7–Ir(s)": [2.25], "C9–Ir(s)": [2.17], "C13–Ir(s)": [1.97]}, "own_bonds_Å": {"Ir1–C2": 2.06, "C2–C3": 1.45, "C3–C5": 1.51, "C5–C7": 1.49, "C2–C9": 1.5, "C7–C9": 1.44, "Ir1–C11": 1.87, "C11–O12": 1.16, "Ir1–C13": 2.15, "C13–O14": 1.18}, "bader_charge_e": -0.23, "bader_charges_e": {"Ir1": 0.42, "C2": -0.2, "C3": -0.09, "C5": -0.08, "C7": -0.08, "C9": -0.08, "C11": 0.95, "O12": -1.09, "C13": 0.82, "O14": -1.07}, "work_function_eV": {"clean": 5.75, "with_it": 5.39}, "d_band_centre_of_the_bonded_atoms_when_clean_eV": -2.13, "largest_move_of_a_slab_atom_Å": 0.31, "wavenumbers_cm-1": "47 54 58 75 88 143 148 196 227 272 337 346 378 413 422 434 450 501 506 591 609 751 782 826 835 881 910 914 949 990 1034 1132 1216 1238 1308 1316 1825 1992 3025 3076 3083 3094", "poses_and_their_eV_above_it_on_the_structures_mesh": [["Ir to 3 Ir; C to 1 Ir (×6)", 0.0], ["Ir to 3 Ir; C to 1 Ir (×5)", 0.09], ["Ir to 3 Ir; C to 1 Ir (×6)", 0.15], ["Ir to 3 Ir; C to 2 Ir; C to 1 Ir (×3)", 0.39]], "structure_Å": "Ir1 0.00 0.00 2.12; C2 -0.80 1.89 2.20; C3 -0.22 3.22 2.21; H4 0.76 3.44 2.64; C5 -1.31 4.26 2.16; H6 -1.22 5.14 2.81; C7 -2.58 3.48 2.22; H8 -3.50 3.91 2.60; C9 -2.29 2.08 2.22; H10 -2.95 1.31 2.63; C11 1.20 0.15 3.54; O12 1.99 0.28 4.38; C13 -0.29 -2.13 2.27; O14 -0.55 -2.78 3.21; Ir(s) -0.04 -2.13 0.31; Ir(s) -1.46 0.17 -0.05; Ir(s) 1.39 0.24 -0.01; Ir(s) -0.02 2.59 0.14; Ir(s) -1.38 4.97 0.11; Ir(s) -2.81 2.59 0.17"}, "notes_on_the_results": {"doubts": ["It has a ring that lies on the slab, and holds its Ir by only one carbon, so it's well on the way to splitting."]}, "run_times": ["a search for a fragment's poses with the learned potential PET-MAD (164 atoms): 2,311 s on 16 vCPUs (AMD EPYC).", "relaxations with a learned potential, and not DFT (164 atoms): 39 s on one shared H100.", "rev-vdW-DF2 relaxation of a slab, 5 runs (150 to 164 atoms): 177 to 975 s each on 16 vCPUs (AMD EPYC).", "a run of the DFT code that needed more memory, 3 runs (150 to 164 atoms): 260 to 469 s each on 16 vCPUs (AMD EPYC).", "rev-vdW-DF2 single point on a slab, with a search for lower electronic states, 3 runs (150 to 164 atoms): 962 to 1,184 s each on 32 vCPUs (AMD EPYC).", "r²SCAN+rVV10 single point on a slab, with a search for lower electronic states, 2 runs (150 to 164 atoms): 475 to 904 s each on 16 vCPUs (AMD EPYC).", "optB88-vdW single point on a slab, with a search for lower electronic states, 2 runs (150 to 164 atoms): 189 to 346 s each on 16 vCPUs (AMD EPYC).", "RPBE single point on a slab, with a search for lower electronic states, 2 runs (150 to 164 atoms): 123 to 254 s each on 16 vCPUs (AMD EPYC).", "rev-vdW-DF2 single point on a slab, with a search for lower electronic states (150 atoms): 111 s on 16 vCPUs (AMD EPYC).", "rev-vdW-DF2 force constants of an adsorbate by finite differences in the DFT code, 3 runs (164 atoms): 2,069 to 2,747 s each on 16 vCPUs (AMD EPYC)."]}